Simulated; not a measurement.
{"formula": "La5Ni2Al3", "space_group": "Cmcm", "property": "vacancy", "of": {"defect": "Al vacancy", "site": ["Al", "4c", 0, 0.6209, 0.25], "charge": 0}, "method": {"name": "r²SCAN supercell, relaxed in a fixed cell", "program": "dft", "known_error": "In 25 pure metals the vacancy's energy was 0.3 eV from the measured one on average and up to 1.1 eV off; no alloy or metallic compound was checked, and of magnetic compounds only two oxides, whose O vacancies were 0.3 and 0.9 eV too high."}, "notes": ["Those differ slightly, which adds to the error of any difference between the runs, and can by itself fail a check.", "It is in a supercell of 60 atoms that repeats every 10.4 Å.", "In the compound the chemical potential of Al is at most its element's, and wherever it is lower, the vacancy costs less by as much.", "An element's sites are numbered in the order in which the structure lists them."], "structure": {"cell": {"a": 14.283, "b": 6.885, "c": 10.439}, "sites": [["La", "4c", 0, 0.1051, 0.25], ["La", "8e", 0.3751, 0, 0], ["La", "8g", 0.2168, 0.7552, 0.25], ["Ni", "8f", 0, 0.1699, 0.5606], ["Al", "4c", 0, 0.6209, 0.25], ["Al", "8e", 0.1459, 0, 0]], "relaxed_in": "r²SCAN", "starting_structure": "a calculated one from the Materials Project"}, "values": {"formation_energy_with_its_atom_put_in_its_element_eV": 2.2, "the_same_with_no_atom_moved_eV": 2.31, "element_as": "fcc Al (space group Fm-3m)", "change_of_net_moment_muB": 0.0}, "ground_state": {"method": "r²SCAN", "program": "dft", "energy_above_hull_meV_per_atom": 3, "magnetic_order": "none"}, "notes_on_the_results": {"notes": ["Of the sites that DFT relaxed, the cheapest is Al1.", "Relaxing moves the nearest atoms: 2 Ni by 0.05 Å outwards.", "A learned potential (PET-OMat) gave DFT its first guesses, and found no other low minimum by pushing the atoms around this vacancy. Also relaxed: Al2, 0.05 eV higher (its largest move is La's 0.25 Å)."]}, "run_times": {"this_property": ["The learned potential PET-OMat, relaxations of a supercell with a vacancy (59 atoms, 2 defect positions): 34 s on 16 vCPUs (AMD EPYC).", "r²SCAN relaxation in a fixed cell, 3 runs (16 k-points): from 62 s (59 atoms, 5 steps) to 89 s (59 atoms, 6 steps) on 16 vCPUs (AMD EPYC), summing to 3.7 min.", "r²SCAN single point, 6 runs (59 atoms): from 1.8 min to 5.7 min (both of those: 16 k-points, spin-polarised) on 16 vCPUs (AMD EPYC), summing to 20 min.", "r²SCAN single point (20 atoms, 270 k-points): 23 min on 4 vCPUs (Intel Xeon Platinum 8175M).", "r²SCAN single point, 3 runs: from 20 s (20 atoms, 48 k-points) to 3.5 min (59 atoms, 16 k-points) on 4 vCPUs, summing to 7.1 min.", "Together these used 8.4 vCPU-hours.", "Its runs, timed or not, include those on the perfect crystal, but not any shared ones behind its element's energy."]}}